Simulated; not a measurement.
{"formula": "Cu2HgGeSeS3", "space_group": "Cm", "property": "quasiparticle band gap", "method": {"name": "G₀W₀ from HSE06 with the DFT code's correction for the incomplete basis, without phonons or spin–orbit coupling, but for the values that name the coupling", "program": "The DFT code, with the basis correction from", "known_error": "In our tests on 40 compounds of Cu, G₀W₀ from HSE06 with the basis correction and the self-energy's diagonal alone missed 27 measured band gaps by 0.2 eV on average (by 5% in the median) and by 0.9 at worst, and was too wide in 20 and too narrow in 7. It lay from 0.15 eV above to 0.96 eV above the 13 measured optical gaps, which excitons can lower, and differed from them by 14% in the median. Spin–orbit coupling was included in 1 of those tests."}, "notes": ["For the gap with spin–orbit coupling, each band edge is moved as the coupling moves it in r²SCAN."], "values": {"band_gap_eV": 1.16, "gap_type": "direct", "valence_top_at": "Γ", "conduction_bottom_at": "Γ", "least_direct_gap_eV": 1.16, "numerical_error_eV": 0.25, "quasiparticle_weight_at_valence_top": 0.74, "quasiparticle_weight_at_conduction_bottom": 0.79, "gap_between_the_same_states_in_HSE06_eV": 0.95, "gap_between_the_same_states_with_bare_exchange_eV": 7.6, "band_gap_with_spin_orbit_eV": 1.15, "least_direct_gap_with_spin_orbit_eV": 1.15}, "structure": {"cell": {"a": 7.894, "b": 7.877, "c": 6.596, "beta": 126.21}, "sites": [["Cu", "4b", 0, 0.2351, 0], ["Hg", "2a", 0.4911, 0, 0.4839], ["Ge", "2a", 0.9815, 0, 0.4806], ["Se", "2a", 0.3548, 0, 0.7649], ["S", "2a", 0.8938, 0, 0.7505], ["S", "4b", 0.3546, 0.2751, 0.2156]], "relaxed_in": "r²SCAN", "starting_structure": "a calculated one from the Open Quantum Materials Database"}, "ground_state": {"method": "r²SCAN", "program": "dft", "energy_above_hull_meV_per_atom": 24, "band_gap_eV": 0.23, "band_gap_with_spin_orbit_eV": 0.22, "magnetic_order": "none"}, "notes_on_the_results": {"notes": ["On 60 k-points, with the screening and the empty bands cut off at 100 eV, G₀W₀'s gap is an unconverged 0.80 eV between the final edge states. Extrapolating the mesh, from 32 and 60 points, changes that by +0.04 eV. The DFT code's own correction for the incomplete basis, taken from two further runs on that finer mesh, one without it and one with it and with the program's own choice of bands and screening cutoff, changes it by +0.31 eV. The numerical error is about ±0.25 eV, mostly from the basis. The basis's share of that error isn't measured for this crystal, but is taken as 40% of the correction, and at least 0.25 eV.", "The compact d levels of Cu converge very slowly with the basis in GW, so where they form a band edge, the gap rests on the DFT code's correction for that basis, and may be off by a few tenths of an eV.", "Spin–orbit coupling changes r²SCAN's gap by under 0.02 eV.", "With the coupling, r²SCAN's least direct gap is 0.24 eV. Its bands are taken not to be inverted, since the states on the gap's two sides don't exchange their weights on the elements.", "As is usual, this G₀W₀ takes only the self-energy's diagonal, and linearises the quasiparticle equation. The weights Z are from the runs without the basis correction.", "The DFT code gives the quasiparticle levels and their correction for the basis, and our own scripts extrapolate them in k-points and interpolate them onto a denser mesh of k-points."]}, "run_times": {"this_property": ["G₀W₀@HSE06 quasiparticle energies with their ground state, 2 runs (8 atoms, 429 bands, 100 eV screening cutoff): 22 s (32 k-points) and 64 s (60 k-points) on 16 vCPUs (AMD EPYC).", "r²SCAN single point with band energies, 3 runs (8 atoms): from 23 s (100 k-points, bands at 8 k-points) to 29 s (128 k-points, bands at 19 k-points) on 4 vCPUs (Intel Xeon), summing to 76 s.", "G₀W₀@HSE06 quasiparticle energies without the basis correction, with their ground state (8 atoms, 60 k-points, 429 bands, 100 eV screening cutoff): 9.3 min on 4 vCPUs (Intel Xeon).", "G₀W₀@HSE06 quasiparticle energies with the basis correction, with their ground state (8 atoms, 60 k-points, 278 bands, 100 eV screening cutoff): 9.9 min on 4 vCPUs (Intel Xeon).", "r²SCAN+SOC single point with band energies, 2 runs (8 atoms, 100 k-points): 12 s (bands at 8 k-points) and 21 s (with a search for the band edges over many further k-points) on 16 vCPUs.", "Together these used 1.9 vCPU-hours."]}}